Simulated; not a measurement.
{"formula": "RuSi", "space_group": "P2_13", "property": "Seebeck coefficient against doping and temperature", "of": {"carriers": "electrons"}, "method": {"name": "Boltzmann equation at a constant relaxation time, on HSE06's bands with spin–orbit coupling, as our own script fitted them to its levels and r²SCAN's", "program": "The DFT code and BoltzTraP2 26.3.1", "known_error": "In our tests on 16 doped crystals with gaps under 1 eV in r²SCAN, it missed 66 measured coefficients by 20 μV/K in the median, and nine in ten by under 70."}, "notes": ["BoltzTraP2 interpolated the bands from 291 k-points that symmetry leaves distinct, and misses further points near the edges by about 1 meV.", "In an intermetallic compound of a transition metal, HSE06 can make the gap far too wide.", "Each mass is that of one parabolic band with as many electrons and the same conductivity or Seebeck coefficient. Those are of the electrons alone, and count the undoped crystal's own among them.", "While one sign of carrier conducts, the coefficient depends on how the relaxation time changes with energy, and not on its length. The second set of values has scattering in proportion to the density of states, which in doped crystals missed measurements by more, nearly always falling short, and sometimes had the wrong sign.", "Doping only moves the Fermi level in the static crystal's bands, which is crude at 10²¹ per cm³. Phonon drag and polarons are left out, and whether the crystal can be so doped or so heated isn't calculated.", "The remaining notes are on the crystal's structure and ground state.", "In an intermetallic compound, boride, carbide or silicide of a transition metal, the gap in r²SCAN can be too wide as well as too narrow."], "caution": "Some of these results are doubtful; see the notes after them.", "values": {"net_doping_per_cm3": [1e+18, 1e+19, 1e+20, 1e+21], "seebeck_coefficient_microvolt_per_K": {"300 K": [-782, -584, -385, -188], "600 K": [-154, -578, -436, -237], "900 K": [0, -81, -388, -259]}, "seebeck_coefficient_with_scattering_by_density_of_states_microvolt_per_K": {"300 K": [-772, -574, -376, -178], "600 K": [268, -448, -438, -243], "900 K": [227, 170, -287, -265]}, "conductivity_over_relaxation_time_1e18_per_ohm_m_s": {"300 K": [0.017, 0.17, 1.7, 17], "600 K": [0.066, 0.17, 1.6, 16], "900 K": [0.81, 0.82, 1.7, 15]}, "undoped_seebeck_coefficient_microvolt_per_K": {"600 K": 15, "900 K": 9}, "undoped_seebeck_coefficient_with_scattering_by_density_of_states_microvolt_per_K": {"600 K": 371, "900 K": 232}, "undoped_conductivity_over_relaxation_time_1e18_per_ohm_m_s": {"600 K": 0.065, "900 K": 0.82}, "undoped_carriers_of_each_sign_per_cm3": {"600 K": 1.8e+18, "900 K": 2.5e+19}, "fermi_level_above_the_conduction_band_bottom_eV": {"300 K": [-0.18, -0.12, -0.06, 0.01], "600 K": [-0.35, -0.28, -0.16, -0.03], "900 K": [-0.38, -0.37, -0.27, -0.08]}, "conductivity_mass_in_electron_masses": {"300 K": [1.7, 1.7, 1.7, 1.7], "600 K": [1.8, 1.8, 1.8, 1.8], "900 K": [1.9, 1.9, 1.9, 1.9]}, "seebeck_mass_in_electron_masses": {"300 K": [9.3, 9.3, 9.3, 8.6], "600 K": [6.9, 6.9, 6.9, 6.6], "900 K": [5.6, 5.6, 5.5, 5.3]}, "highest_power_factor_over_relaxation_time_1e10_W_per_m_K2_s": {"300 K": 58, "600 K": 88, "900 K": 99}, "doping_at_that_power_factor_per_cm3": {"300 K": 1e+21, "600 K": 1e+21, "900 K": 1e+21}, "seebeck_coefficient_at_that_power_factor_microvolt_per_K": {"300 K": -188, "600 K": -237, "900 K": -259}, "gap_of_these_bands_eV": 0.64}, "structure": {"cell": {"a": 4.705}, "sites": [["Ru", "4a", 0.1205, 0.1205, 0.1205], ["Si", "4a", 0.4123, 0.4123, 0.4123]], "relaxed_in": "r²SCAN", "starting_structure": "a calculated one from the Materials Project"}, "ground_state": {"method": "r²SCAN", "program": "dft", "energy_above_hull_meV_per_atom": 0, "magnetic_order": "none"}, "notes_on_the_results": {"notes": ["The bands are r²SCAN's, corrected by a fit to HSE06's own levels at 44 k-points. Near the edges the fit misses a point that is left out of it by about 6 meV, on average.", "The bands have a gap of 0.64 eV, against a gap of 0.22 eV in r²SCAN with spin–orbit coupling.", "Within 0.3 eV of their bottom, the conduction bands have minima at a point near k = (0.37, 0, 0.12) (6 valleys, with one spin) and at a point near k = (0.38, 0.1, 0) (6 valleys, with one spin, 0.06 eV higher). Here k is in the reciprocal axes of the conventional cell. Valleys with a barrier of under 15 meV between them count as one. Where the coupling parts the spins, a valley that is named for a point may lie beside it.", "The undoped crystal's own electrons and holes change the coefficient by 10 μV/K or more up to 10¹⁹ per cm³ at 600 K and up to 10²⁰ at 900 K, and the second set's often at heavier doping and lower temperature too. Those values hang on the gap, and on giving electrons and holes the same relaxation time.", "The undoped values hang on the gap, and the coefficient above all on the assumption that electrons and holes have the same relaxation time. At 300 K the gap is too wide for the sums to give them.", "The highest power factor is sought among the dopings of 10¹⁷ to 10²¹ per cm³ that give the coefficient the carriers' own sign, and leave the Fermi level within 0.5 eV of the gap. At 300, 600 and 900 K it is still rising at one of those limits."]}, "run_times": {"this_property": ["r²SCAN+SOC single point with band energies, 4 runs (8 atoms, 250 k-points): from 17 s (bands at 35 k-points) to 50 s (bands at 159 k-points) on 16 vCPUs, summing to 1.9 min.", "r²SCAN+SOC single point with band energies, 2 runs (8 atoms, 250 k-points): 38 s (bands at 8 k-points) and 45 s (bands at 4 k-points) on 4 vCPUs.", "Gaussian-process model of a hybrid's correction to the bands, 3 runs: 2 to 3 s each on 4 vCPUs (AMD EPYC), summing to 8 s.", "HSE06+SOC single point with band energies, 2 runs (8 atoms, 54 k-points, light settings): 2.7 min (bands at 16 k-points) and 4.9 min (bands at 20 k-points) on 16 vCPUs (AMD EPYC).", "BoltzTraP2, band interpolation and Boltzmann transport (8 atoms, 18 bands, 291 irreducible k-points): 8 s on 4 vCPUs (AMD EPYC).", "BoltzTraP2, band interpolation and search for valleys (8 atoms, 18 bands, 291 irreducible k-points): 4 s on 4 vCPUs (AMD EPYC).", "Together these used 2.7 vCPU-hours."]}}